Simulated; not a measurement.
{"formula": "Cs3Ca2PaO6", "space_group": "C2/m", "property": "electric field gradients and quadrupole couplings", "method": {"name": "r²SCAN", "program": "dft", "known_error": "In our tests on 74 crystals, 83 quadrupole couplings of various elements lay typically 10% from the measured ones, and within 25% four times in five, though small ones can be far off."}, "notes": ["The gradients are for atoms at rest. Vzz is the tensor's principal value of largest size. A coupling is the size of eQVzz/h, for the isotope's tabulated quadrupole moment Q (Stone, IAEA, INDC(NDS)-0833, 2021). A site's number counts its element's sites in the structure's order. The gradients are calculated with harder PAW data than usual, which can change the gradients at elements other than Pa by about a tenth.", "Spin–orbit coupling is left out, which can move the gradients at and beside Pa. In our tests it moved some heavy elements' by next to nothing, and Bi's in Bi₂Se₃ by over half.", "The remaining notes are on the crystal's structure and ground state.", "Few compounds of Pa have been made, so a missing competing phase is likelier than usual.", "Where empty 5f levels set the gap, that in r²SCAN can be far narrower than a hybrid functional's, and we haven't tested it against measurement.", "With spin–orbit coupling a gap in r²SCAN is usually too narrow, so it needn't be nearer the real one than the gap without."], "structure": {"cell": {"a": 6.203, "b": 10.747, "c": 7.138, "beta": 106.73}, "sites": [["Cs", "2a", 0, 0, 0], ["Cs", "4g", 0, 0.3297, 0], ["Ca", "4h", 0, 0.1666, 0.5], ["Pa", "2d", 0, 0.5, 0.5], ["O", "4i", 0.2512, 0, 0.6694], ["O", "8j", 0.2085, 0.3475, 0.6665]], "relaxed_in": "r²SCAN", "starting_structure": "a calculated one from the Alexandria database"}, "values": {"sites": {"Cs1": {"Vzz_1e21_V_per_m2": -25.2, "asymmetry": 0.02, "isotope": "133Cs", "quadrupole_coupling_size_MHz": 2.09, "highest_NQR_line_MHz": 0.447}, "Cs2": {"Vzz_1e21_V_per_m2": -24.0, "asymmetry": 0.02, "isotope": "133Cs", "quadrupole_coupling_size_MHz": 1.99, "highest_NQR_line_MHz": 0.427}, "Ca": {"Vzz_1e21_V_per_m2": 3.28, "asymmetry": 0.07, "isotope": "43Ca", "quadrupole_coupling_size_MHz": 3.24, "highest_NQR_line_MHz": 0.694}, "Pa": {"Vzz_1e21_V_per_m2": 47.2, "asymmetry": 0.03, "Vzz_axis": "at 59° to its shortest bond (to O)"}, "O1": {"Vzz_1e21_V_per_m2": -0.53, "asymmetry": 0.61, "isotope": "17O", "quadrupole_coupling_size_MHz": 0.327, "highest_NQR_line_MHz": 0.092}, "O2": {"Vzz_1e21_V_per_m2": -0.5, "asymmetry": 0.48, "isotope": "17O", "quadrupole_coupling_size_MHz": 0.309, "highest_NQR_line_MHz": 0.089}}}, "ground_state": {"method": "r²SCAN", "program": "dft", "energy_above_hull_meV_per_atom": 0, "magnetic_order": "none"}, "run_times": {"this_property": ["r²SCAN single point with electric field gradients (12 atoms, 180 k-points, 800 eV cutoff): 85 s on 4 vCPUs (Intel Xeon)."]}}